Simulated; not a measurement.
{"formula": "Cr4Ni5Rh4", "space_group": "I4/m", "property": "altermagnetism and spin splitting", "method": {"name": "r²SCAN", "program": "dft", "known_error": "Its classing of a given order agreed with a second analysis for all 137 antiferromagnets in our tests, so it is as sure as the calculated order and structure."}, "notes": ["The remaining notes are on the crystal's structure and ground state.", "r²SCAN puts the magnetic metals Cr, Fe and Co too low in energy beside many of their compounds, so one that has been made can seem unstable, most of all where that element is among its competing phases.", "r²SCAN can give a metal moments that are too large, or that the real one lacks, and can choose the wrong order."], "structure": {"cell": {"a": 9.373, "c": 3.657}, "sites": [["Cr", "8h", 0.1501, 0.2259, 0], ["Ni", "2a", 0, 0, 0], ["Ni", "8h", 0.3171, 0.4604, 0], ["Rh", "8h", 0.0802, 0.6237, 0]], "relaxed_in": "r²SCAN", "starting_structure": "a calculated one from the Alexandria database"}, "values": {"is_altermagnet": false, "largest_spin_moment_within_a_sphere_μB": 2.6}, "ground_state": {"method": "r²SCAN", "program": "dft", "energy_above_hull_meV_per_atom": 72, "magnetic_order": "antiferromagnetic"}, "notes_on_the_results": {"notes": ["In the calculated order, spins are parallel out to 2.58 Å, and opposed in all of the Cr–Cr pairs at 2.66 Å and in all of the Cr–Ni2 pairs at 2.70 Å. That leaves out the Ni atoms with smaller moments. An element's sites are numbered as they come in the structure. The real crystal's pattern can be another.", "It isn't an altermagnet, since a translation takes one spin's atoms to the other's, which makes the two spins' bands the same at every k-point. None of the orders that were searched is one."]}}